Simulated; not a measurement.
{"formula": "Y2Au2In", "space_group": "P4/mbm", "property": "electron–phonon coupling and superconductivity", "method": {"name": "Harmonic phonons and their coupling to the electrons by linear response in r²SCAN, without spin–orbit coupling, and then the isotropic Eliashberg equations, with an assumed μ* of 0.13, the conventional value (arXiv:cond-mat/9604124), which we take at the phonons' root mean square energy", "program": "dft", "known_error": "In our tests on 39 superconductors it gave 0.3 to 5.5 times the measured transition temperature, and typically 1.3 times, on 20 its λ was typically 1.5 times the value inferred from experiment, and a few metals that hardly superconduct, or don't, got transitions of up to 12 K."}, "notes": ["The mesh of phonons stands for a supercell 11 Å wide. The electrons' smearing of 0.4 eV, with which the phonons were calculated, can hide a weak charge-density wave. For the sums over the Fermi surface, the phonons and their coupling were interpolated onto a much denser mesh.", "Spin fluctuations are left out, and if they are strong here they would lower the transition, or remove it. Spin–orbit coupling is left out, which may matter with Au.", "Our own script gets the gap at 0 K, which is Δ and not 2Δ, from the isotropic transition by Mitrović's fit, the coherence length from that gap, and the penetration depth from λ and the plasma energy, as means over directions for a crystal without defects."], "caution": "Some of these results are doubtful; see the notes after them.", "structure": {"cell": {"a": 7.92, "c": 3.731}, "sites": [["Y", "4g", 0.1696, 0.6696, 0], ["Au", "4h", 0.3717, 0.8717, 0.5], ["In", "2b", 0, 0, 0.5]], "relaxed_in": "r²SCAN", "starting_structure": "a calculated one from the Materials Project"}, "values": {"electron_phonon_coupling_lambda": 0.59, "lambda_by_the_element_that_moves": {"Y": 0.2, "Au": 0.23, "In": 0.17}, "three_lowest_branches_share_of_lambda_percent": 27, "most_strongly_coupled_share_of_the_zone_that_gives_half_of_lambda_percent": 38, "superconducting_temperature_K": 1.2, "superconducting_temperature_at_other_mu_star_K": {"0.10": 1.8, "0.16": 0.74}, "superconducting_temperature_anisotropic_K": 1.5, "superconducting_temperature_by_mcmillans_formula_K": 1.4, "superconducting_temperature_by_allen_and_dynes_formula_K": 1.5, "superconducting_gap_meV": 0.19, "gap_spread_percent": 73, "london_penetration_depth_nm": 62, "coherence_length_nm": 320, "sommerfeld_coefficient_with_phonon_enhancement_mJ_per_K2_per_mol_of_formula_units": 13, "states_of_both_spins_at_fermi_level_per_eV_per_atom": 0.7, "plasma_energy_eV": 4.0, "root_mean_square_fermi_speed_1e6_m_per_s": 0.45, "coupling_weighted_logarithmic_mean_phonon_energy_meV": 8.3, "coupling_weighted_root_mean_square_phonon_energy_meV": 12, "lambda_times_mean_square_phonon_energy_meV2": 77, "phonon_energy_below_which_half_of_lambda_lies_meV": 9.2, "highest_phonon_energy_meV": 22}, "ground_state": {"method": "r²SCAN", "program": "dft", "energy_above_hull_meV_per_atom": 0, "magnetic_order": "none"}, "notes_on_the_results": {"notes": ["A separate calculation in PBEsol, with spin–orbit coupling, found an imaginary harmonic phonon, of 2.3i meV. So the crystal may distort, or its softest phonons may depend much on the method or the meshes, and these values may be well off.", "The density of states is averaged over much less than 0.1 eV, and a mean over that range differs from it.", "The anisotropic transition temperature is from equations that let the gap vary over the Fermi surface, and follow the density of states away from the Fermi level. At a quarter of that temperature, the middle 90% of the states at the Fermi level have gaps of 0.14 to 0.30 meV, a spread of 73% of their mean.", "With an eighth of the points on the mesh for the Fermi surface, λ comes out within 1%, and the transition within 0.1 K. The density of states on the mesh for the Fermi surface is 9% above the converged one, so λ is probably about as much too high. The figure that is given for the states at the Fermi level is the converged one, and not the mesh's. There were 2 runs, in which the phonons' mesh, the k-points and the Fermi surface's mesh stood for supercells of the following widths. At 11, 34 and 89 Å, the Fermi surface wasn't well resolved, and λ was 0.59. The run at 11, 34 and 134 Å gave this result. The phonons' own mesh wasn't refined. At q = (0, 0, 0.5), q = (0.5, 0, 0), q = (0.5, 0, 0.5) and q = (0.5, 0.5, 0.5) in the reciprocal axes of the cell that is given, where a distortion would double the primitive cell, the phonons are merely interpolated, so an instability there could be missed. Correcting the interpolated phonons on a finer mesh of k-points moves λ by an estimated 15%, so it is rougher than usual."]}, "run_times": {"this_property": ["r²SCAN single point, 2 runs (10 atoms): 5 s (54 k-points) and 18 s (400 k-points) on 4 vCPUs.", "r²SCAN relaxation (10 atoms, 160 k-points, 5 steps): 33 s on 4 vCPUs (Intel Xeon Platinum 8375C).", "r²SCAN DFPT electron–phonon coupling with its ground state, Boltzmann resistivity and Eliashberg equations, 2 runs (10 atoms, 162 k-points, 6-point q-mesh): 40 min (3,072-point fine k- and q-mesh) and 47 min (10,368-point fine k- and q-mesh) on 60 vCPUs (Intel Xeon).", "Together these used 87 vCPU-hours."]}}